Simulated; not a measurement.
{"formula": "Cu2ZnSiTeS3", "space_group": "Cm", "property": "point defect", "of": {"defect": "N on S's site", "site": ["S", "2a", 0.8618, 0, 0.7052]}, "method": {"name": "HSE06 supercell at one k-point, with the atoms held where r²SCAN left them after a search in PBEsol, and corrected for its size", "program": "VASP 6.6.1, with our DFT code for the band gap and the permittivities, and pydefect 0.10.1 for the correction"}, "notes": ["VASP then ran HSE06 on three of the defect's structures and on the perfect cell, with the atoms held. Those are the states that were stable in r²SCAN or might become so, and the hybrid hasn't tested any other charge. The valence-band top is the perfect cell's highest level, moved by r²SCAN's step from its k-point to the true top, and the gap of 1.8 eV is HSE06's by our DFT code. These values leave out spin–orbit coupling, which hardly changes the ground state's gap.", "Only the nearest neighbours are listed, so longer bonds may be left out.", "The remaining notes are on the crystal's structure and ground state.", "r²SCAN puts Cu's and Ag's filled d levels too high, so such a compound's gap is typically 0.6 to 1.1 eV too narrow, and can close."], "caution": "Some of these results are doubtful; see the notes after them.", "values": {"host_band_gap_eV": 1.85, "stable_charges": [0, -1], "transition_levels": [{"charges": "0/-1", "above_valence_band_eV": null, "below_conduction_band_eV": null}]}, "structure": {"cell": {"a": 7.723, "b": 7.565, "c": 6.612, "beta": 124.77}, "sites": [["Cu", "4b", 0, 0.2187, 0], ["Zn", "2a", 0.4912, 0, 0.46], ["Si", "2a", 0.9632, 0, 0.4617], ["Te", "2a", 0.3554, 0, 0.7403], ["S", "2a", 0.8618, 0, 0.7052], ["S", "4b", 0.3581, 0.2681, 0.2246]], "relaxed_in": "r²SCAN", "starting_structure": "a calculated one from the Open Quantum Materials Database"}, "ground_state": {"method": "r²SCAN", "program": "our DFT code", "energy_above_hull_meV_per_atom": 50, "magnetic_order": "none"}, "notes_on_the_results": {"notes": ["Charges from +1 to −1 were calculated, in a supercell of 48 atoms whose images lie 10.1 Å apart. There, at one mean-value k-point, away from Γ, VASP relaxed ten defect structures with PBEsol, and then, with r²SCAN, the best at each charge that the defect held. A relaxation stops, often at its first step in the second functional, once it is predicted to gain under 4 meV more in the first or 8 meV in the second, and that gain is counted. One that runs out of steps may have up to 50 meV left. The size correction (after Kumagai and Oba) uses a static permittivity of 9.5 to 10.7 by axis. Of two sites it is on the one that is lowest at a charge of −1, by 0.20 eV in PBEsol. Its other charges were started only there, and on another site its levels may differ.", "A carrier that is widely spread in r²SCAN isn't shown to be localised in the hybrid. In so small a cell its exchange with itself and the size correction then make its level too deep, so that isn't settled. In our tests such acceptors came out 0.15 to 0.35 eV deeper than measured.", "As the Fermi level rises through the gap, the defect's charge goes from 0 to −1. (0/−1) isn't settled, and came out 0.62 eV above the valence-band top and 1.23 eV below the conduction-band bottom. No positive state was found to be stable in the gap (though the crossing (+1/0) lies only 0.16 eV inside the valence band).", "Counting from the valence-band top, the study from r²SCAN's energies, in the same gap, has (0/−1) at 0.38 eV. Not all of that study's levels are settled.", "At a charge of −1, it has 1 Si at 1.68 Å, 1 Zn at 1.96 Å and 2 Cu at 2.01 Å, where S had 1 Si at 2.16 Å, 2 Cu at 2.30 Å and 1 Zn at 2.35 Å. At a charge of 0, with one unpaired electron and 62% of the atoms' spin on two Cu and one N, it has 1 Si at 1.70 Å, 2 Cu at 1.95 Å and 1 Zn at 2.00 Å, where S had 1 Si at 2.16 Å, 2 Cu at 2.30 Å and 1 Zn at 2.35 Å, and lies 0.3 Å off the site, and 2 Cu atoms have moved 0.8 Å towards the defect's site."], "on_the_method": {"known_error": "Only two deep acceptors' levels were checked, which were 0.06 and 0.13 eV deeper than measured."}}, "run_times": {"this_property": ["Our DFT code, r²SCAN single point (8 atoms, 60 k-points): 8 s on 4 vCPUs (AMD EPYC).", "Our DFT code, HSE06 single point with band energies (8 atoms, 100 k-points, bands at 3 k-points): 75 s on 16 vCPUs (AMD EPYC).", "Our DFT code, r²SCAN single point with band energies (8 atoms, 128 k-points, bands at 4 k-points): 14 s on 4 vCPUs (AMD EPYC).", "Our DFT code, r²SCAN DFPT Γ-point phonons, permittivity and Born charges with their ground state (8 atoms, 128 k-points, further k-points of its own for the field's response): 55 s on 16 vCPUs (AMD EPYC).", "pydefect, finite-size charge corrections, 11 runs: 2 to 3 s each on 4 vCPUs, summing to 23 s.", "Its runs, timed or not, include those on the perfect crystal, and the semilocal search for the defect's structures."]}}